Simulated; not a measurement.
{"formula": "Cs2MnSnTe4", "space_group": "Fddd", "property": "altermagnetism and spin splitting", "method": {"name": "r²SCAN+rVV10", "program": "dft", "known_error": "Its classing of a given order agreed with a second analysis for all 137 antiferromagnets in our tests, so it is as sure as the calculated order and structure."}, "notes": ["These values belong to the calculated collinear order, which may well not be the real one, and another order would have others.", "The values leave out spin–orbit coupling.", "The remaining notes are on the crystal's structure and ground state.", "Without a U, the gap in r²SCAN+rVV10 of a compound with moments on an open d shell can be several times too narrow.", "r²SCAN+rVV10 can choose the wrong magnetic order, or give one to a crystal that really has none."], "structure": {"origin_choice": 2, "cell": {"a": 6.768, "b": 14.936, "c": 25.973}, "sites": [["Cs", "16g", 0.125, 0.125, 0.4403], ["Mn", "8a", 0.125, 0.125, 0.125], ["Sn", "8b", 0.125, 0.125, 0.625], ["Te", "32h", 0.1241, 0.2751, 0.9363]], "relaxed_in": "r²SCAN+rVV10", "starting_structure": "a measured one from the Crystallography Open Database"}, "values": {"is_altermagnet": false, "largest_spin_moment_within_a_sphere_μB": 4.37}, "ground_state": {"method": "r²SCAN+rVV10", "program": "dft", "energy_above_hull_meV_per_atom": 4, "magnetic_order": "antiferromagnetic"}, "notes_on_the_results": {"notes": ["In the calculated order, spins are opposed in all of the Mn–Mn pairs at 6.77 Å and in 1/4 at 7.68 Å. The real crystal's pattern can be another.", "It isn't an altermagnet, since a translation takes one spin's atoms to the other's, which makes the two spins' bands the same at every k-point. None of the orders that were searched is one."]}}